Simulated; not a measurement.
{"formula": "Ba2SrBN3", "space_group": "P4/mmm", "property": "quasiparticle band gap", "method": {"name": "G₀W₀ from r²SCAN, without phonons or spin–orbit coupling, but for the values that name the coupling", "program": "dft", "known_error": "In our tests on 44 semiconductors without heavy atoms, none an oxide, G₀W₀ from r²SCAN missed the measured band gap by 0.15 eV on average, and was more often too wide."}, "notes": ["For the gap with spin–orbit coupling, each band edge is moved as the coupling moves it in r²SCAN.", "The DFT code gives the quasiparticle levels, and our own scripts extrapolate them in plane waves and k-points and interpolate them onto a denser mesh of k-points."], "structure": {"cell": {"a": 4.027, "c": 8.561}, "sites": [["Ba", "2g", 0, 0, 0.2906], ["Sr", "1c", 0.5, 0.5, 0], ["B", "1d", 0.5, 0.5, 0.5], ["N", "1a", 0, 0, 0], ["N", "2h", 0.5, 0.5, 0.342]], "relaxed_in": "r²SCAN", "starting_structure": "a calculated one, made by putting other elements into a structure from the Materials Project or the Crystallography Open Database and relaxing it with the learned potential PET-OMat"}, "values": {"band_gap_eV": 1.97, "gap_type": "indirect", "valence_top_at": "M", "conduction_bottom_at": "Γ", "least_direct_gap_eV": 2.13, "least_direct_gap_at": "Γ", "numerical_error_eV": 0.07, "quasiparticle_weight_at_valence_top": 0.73, "quasiparticle_weight_at_conduction_bottom": 0.81, "gap_between_the_same_states_in_r²SCAN_eV": 1.13, "gap_between_the_same_states_with_bare_exchange_eV": 8.1, "band_gap_with_spin_orbit_eV": 1.96, "least_direct_gap_with_spin_orbit_eV": 2.1}, "ground_state": {"method": "r²SCAN", "program": "dft", "energy_above_hull_meV_per_atom": 11, "band_gap_eV": 1.13, "magnetic_order": "none"}, "notes_on_the_results": {"notes": ["On 128 k-points, with the screening and the empty bands cut off at 100 eV, G₀W₀'s gap is an unconverged 1.49 eV. Extrapolating the mesh, from 64 and 128 points, changes that by +0.01 eV. Extrapolating the basis, by runs with harder PAW files and cutoffs of up to 400 eV on a coarser mesh, and by a remainder that is fitted to higher cutoffs in small cells, changes it by +0.47 eV. The numerical error is about ±0.07 eV, mostly from the basis.", "Spin–orbit coupling changes r²SCAN's gap by under 0.02 eV."]}, "run_times": {"this_property": ["G₀W₀@r²SCAN quasiparticle energies with their ground state, 4 runs (7 atoms): from 10 s (4 k-points, 339 bands, 100 eV screening cutoff) to 40 s (4 k-points, 1,346 bands, 260 eV screening cutoff) on 4 vCPUs (Intel Xeon), summing to 1.9 min.", "G₀W₀@r²SCAN quasiparticle energies with their ground state, 2 runs (7 atoms): 13 s (128 k-points, 339 bands, 100 eV screening cutoff) and 57 s (4 k-points, 2,546 bands, 400 eV screening cutoff) on 16 vCPUs (Intel Xeon).", "r²SCAN single point with band energies (7 atoms, 64 k-points, bands at 15 k-points): 9 s on 4 vCPUs (Intel Xeon).", "r²SCAN+SOC single point with band energies (7 atoms, 64 k-points, with a search for the band edges over many further k-points): 9 s on 16 vCPUs (Intel Xeon).", "Together these used 29 vCPU-minutes."]}}